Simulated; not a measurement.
{"material": "amorphous Ge₈Se₆₅Te₂₇", "family": "infrared chalcogenide glasses", "design": {"base": "Se", "second": "Ge", "second_percent": 8, "third": "Te", "third_percent": 27, "fourth": null, "fourth_percent": 0}, "nominal_atomic_percent": {"Ge": 8.0, "Se": 65.0, "Te": 27.0}, "method": "One cell of this glass. A learned potential (a NEP) made a melt of about 100 atoms at 1400 K. The DFT code then cooled it on r²SCAN+rVV10's own forces, from 1200 to 300 K at 14 K/ps under 0.3 GPa, at Γ, with large-core PAW datasets, a cutoff of 300 eV, a smearing of 0.15 eV, steps of 10 fs and a loose convergence of the electrons. It then relaxed the atoms and the volume at 0 K, with its usual datasets. One cell's values scatter about the glass's. The load was chosen to bring six trial glasses near their measured densities when a learned potential cooled them. So fast a quench leaves more disorder than a real glass has, and the composition may really crystallise or unmix. The DFT code calculated the cells in r²SCAN+rVV10 at Γ, without spin. A cell counts as relaxed if no force is over 0.15 eV/Å. A learned potential proposes how the ions follow a strain or a field, and directions in which it slides are pinned. That can leave one cell's modulus a fifth too high. The moduli are Voigt's averages, an upper bound. Neighbours are counted within 0.4 Å of the sum of their covalent radii but not across four-membered rings, and their means are over the atoms. The mean bond length averages each kind of bond's median. The formation energy is from the elements' crystals, in the same build and at the same cutoff but on their own k-meshes, with no correction. The electrons' responses are plain r²SCAN's. ε∞ and the Born charges are by perturbation theory, on a shifted 2×2×2 mesh. The spectrum is the DFT code's, of independent electrons on a 2×2×2 mesh, with the empty bands raised by HSE06's shift. Tauc's line is fitted where α is 100,000 to 400,000 per cm. The index is at 1550 nm, from that spectrum alone. The index leaves out the defects' absorption, below the Tauc gap or under 0.25 eV in r²SCAN. From that cut up to the foot of the range of Tauc's fit, or to 0.2 eV above the cut if that is higher, ε₂ is capped by a curve of Tauc's form, (1 − cut/E)², which is scaled to meet the spectrum there, so that ε₂ falls to zero with no step. That shape is a choice. The cut, and the share of ε₂ that the cap keeps, are the whole glass's. A nearly gapless cell's index can be a fifth from the others'. In plain r²SCAN this cell's gap is 0.31 eV at Γ, but 0.17 eV on the spectrum's mesh, so a gap at Γ overstates its band gap.", "check_against_measurements": "None of these values has been checked against measurements.", "atoms_in_the_cell": {"Ge": 8, "Se": 65, "Te": 27}, "density_g_per_cm3": 4.818, "youngs_modulus_gpa": null, "mean_coordination": 2.22, "mean_bond_length_angstrom": 2.491, "formation_energy_ev_per_atom": 0.037, "refractive_index": 3.213, "tauc_gap_ev": 1.031, "bulk_modulus_gpa": null, "shear_modulus_gpa": null, "hse06_gap_between_levels_at_gamma_ev": 0.511, "failures": ["It gave no response to a field. Its gap in r²SCAN is under 0.25 eV, at Γ or on a 2×2×2 mesh, which is too narrow for a response to a field."], "structure_relaxed_by_dft": {"cubic_cell_side_angstrom": 14.669, "positions_angstrom": {"Ge": [[6.063, 5.953, 4.498], [12.59, 10.764, 3.802], [10.921, 9.132, 8.673], [12.082, 14.514, 10.873], [4.983, 3.255, 8.444], [6.294, 6.03, 0.835], [5.001, 11.041, 1.979], [8.697, 14.089, 12.431]], "Se": [[2.893, 11.438, 1.001], [3.791, 1.498, 13.984], [13.006, 7.948, 8.869], [2.71, 8.271, 9.693], [10.448, 0.965, 12.184], [1.928, 5.881, 12.714], [2.616, 13.121, 12.62], [13.385, 8.36, 4.097], [6.291, 1.319, 7.586], [5.597, 4.571, 2.607], [4.556, 14.344, 4.898], [10.17, 4.064, 9.901], [4.095, 9.85, 12.336], [0.387, 5.331, 5.574], [2.977, 4.629, 10.862], [4.112, 6.496, 5.76], [7.899, 10.161, 6.281], [12.178, 7.597, 0.021], [12.207, 3.607, 10.982], [10.967, 10.542, 6.772], [12.288, 2.027, 1.124], [8.182, 0.828, 1.095], [14.075, 0.379, 1.22], [3.096, 5.475, 0.008], [13.177, 1.774, 9.856], [7.533, 13.337, 10.486], [3.518, 0.13, 2.82], [0.865, 3.124, 6.279], [9.271, 7.478, 8.165], [9.179, 12.186, 13.788], [13.762, 13.097, 11.734], [0.823, 9.772, 13.501], [6.012, 9.722, 9.236], [6.489, 9.771, 0.593], [2.008, 1.435, 10.409], [4.366, 9.918, 3.972], [13.344, 3.825, 0.197], [5.626, 10.417, 7.03], [14.192, 9.867, 9.719], [6.917, 4.949, 8.096], [5.806, 2.582, 10.706], [12.644, 14.105, 6.266], [2.522, 14.616, 7.247], [9.704, 8.014, 12.067], [2.572, 10.78, 7.373], [4.472, 7.476, 0.306], [4.993, 7.616, 9.072], [3.199, 11.56, 10.987], [14.625, 11.744, 2.798], [1.614, 6.857, 8.232], [1.717, 2.498, 13.826], [14.199, 5.079, 2.085], [0.453, 2.001, 4.256], [0.257, 0.632, 13.723], [11.315, 7.583, 5.035], [1.033, 4.946, 9.647], [8.344, 6.997, 1.504], [7.539, 4.592, 5.866], [6.271, 13.058, 2.156], [8.296, 12.376, 5.502], [11.124, 13.019, 9.297], [11.947, 3.621, 4.819], [9.112, 3.098, 1.434], [7.351, 8.097, 12.349], [7.162, 0.821, 13.66]], "Te": [[10.872, 5.542, 7.898], [14.629, 7.136, 0.647], [0.998, 9.241, 5.961], [2.286, 5.969, 3.991], [10.187, 10.254, 10.895], [2.662, 2.499, 3.086], [9.301, 0.583, 4.349], [8.455, 12.072, 2.978], [13.731, 8.828, 12.024], [10.256, 2.362, 6.246], [13.405, 11.597, 6.486], [9.333, 4.108, 13.84], [6.122, 6.129, 11.315], [9.015, 14.318, 8.646], [4.175, 0.495, 11.536], [7.373, 8.118, 3.612], [11.924, 14.162, 3.837], [13.088, 11.45, 13.947], [11.478, 9.867, 1.037], [1.758, 12.666, 5.857], [10.691, 5.532, 3.683], [11.154, 13.211, 0.437], [6.023, 11.312, 13.296], [6.553, 4.277, 13.542], [1.036, 14.039, 9.352], [6.13, 1.742, 5.103], [1.86, 9.968, 3.001]]}}, "electronic_dielectric_constant": null, "notes_on_the_results": {"why_null": "Values of youngs_modulus_gpa, bulk_modulus_gpa and shear_modulus_gpa that aren't known to be sound are left out."}, "run_times": ["melt and quench on a learned NEP in LAMMPS, and an anneal on PET-MAD-S 1.6, of which only 4 hot melts are used here, 6 runs (100 atoms): 1,018 to 1,848 s each on 4 vCPUs (AMD EPYC).", "r²SCAN+rVV10 dynamics in the DFT code, for one of a quench's four stages, 16 runs (100 atoms): 173 to 280 s each on one H100.", "r²SCAN+rVV10 relaxation, 4 runs (100 atoms): 310 to 757 s each on 8 vCPUs (Intel Xeon).", "r²SCAN optical spectrum and HSE06 levels in the DFT code, 4 runs (100 atoms): 139 to 216 s each on 16 vCPUs (AMD EPYC, Intel Xeon).", "r²SCAN+rVV10 elastic constants in the DFT code, with the ions' moves proposed by the learned potential PET-MAD-S 1.6, 3 runs (100 atoms): 228 to 501 s each on 16 vCPUs (AMD EPYC).", "elastic constants in the DFT code, with no result: 278 s on 16 vCPUs (Intel Xeon).", "r²SCAN response to a field in the DFT code, 3 runs (100 atoms): 24 to 26 s each on one H100.", "r²SCAN+rVV10 force constants in the DFT code, along moves proposed by the learned potential PET-MAD-S 1.6, 3 runs (100 atoms): 147 to 159 s each on 16 vCPUs (AMD EPYC)."]}